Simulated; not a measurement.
{"formula": "Sr7H12Cl2", "space_group": "P-6", "property": "lattice thermal conductivity", "of": {"temperature_K": 600}, "method": {"name": "the phonons' Boltzmann equation with three-phonon, four-phonon and isotope scattering, and wave-like tunnelling between branches, on forces from r²SCAN", "program": "The DFT code, phono3py 4.13 and FourPhonon 1.3, with our own scripts for the force constants", "known_error": "In our tests near 300 K, some in PBEsol, crystals that were too anharmonic for this method or had imaginary modes came out at 0.3 to 4 times the measured value."}, "notes": ["The crystal is taken as perfectly ordered, and any mixing of its elements on one kind of site, as in a solid solution, would usually lower the conductivity, and greatly if their masses differ widely.", "An element's sites are numbered in the order in which the structure lists them.", "Wavevectors q are in the reciprocal axes of the conventional cell.", "The remaining notes are on the crystal's structure and ground state.", "The gap in r²SCAN is typically 20 to 30% too narrow, by our tests."], "caution": "Some of these results are doubtful; see the notes after them.", "values": {"conductivity_W_per_m_K": null}, "structure": {"cell": {"a": 9.962, "c": 3.933}, "sites": [["Sr", "1a", 0, 0, 0], ["Sr", "3j", 0.4123, 0.1077, 0], ["Sr", "3k", 0.1172, 0.7174, 0.5], ["H", "3j", 0.1188, 0.2766, 0], ["H", "3j", 0.4248, 0.3652, 0], ["H", "3k", 0.0489, 0.4396, 0.5], ["H", "3k", 0.2161, 0.113, 0.5], ["Cl", "1c", "1/3", "2/3", 0], ["Cl", "1f", "2/3", "1/3", 0.5]], "relaxed_in": "r²SCAN", "starting_structure": "a calculated one from the Materials Project"}, "ground_state": {"method": "r²SCAN", "program": "dft", "energy_above_hull_meV_per_atom": 0, "magnetic_order": "none"}, "notes_on_the_results": {"notes": ["The conductivity isn't settled, since at 600 K the calculated widths of its phonons are on average 8.1% of their frequencies, and we trust this perturbation theory only up to 8%. The fitted force constants give no imaginary phonon.", "The solution itself came to 2.37 W/(m K), as a mean over directions. That and the figures below may be far off, and count as no values. In our tests, crystals that were too anharmonic mostly came out at 0.4 to 0.9 times their measured conductivities, but CuI at 4 times. The force constants were fitted to the forces in 68 randomly displaced supercells, with Born charges found by perturbation theory with r²SCAN.", "By direction, the solution came to 2.10 W/(m K) in the plane of a and b, and 2.90 along c.", "The heat capacity is 2.16 MJ/(m³ K). In displacements as large as classical thermal motion's, the cubic forces are 29% of the harmonic ones. The strongest bonds set that figure, which says little of a loosely held atom. Over all the modes, most of which carry little heat, the phonons' widths are on average 8.1% of their frequencies. Four-phonon collisions make 14% of the scattering of those that carry the heat.", "Half of the heat is carried by phonons below 61 cm⁻¹, and nine tenths below 121, in a spectrum that reaches 1088 and whose widest gap runs from 175 to 556. Half is carried by free paths of over 11 nm, in modes that hold 1.2% of the heat capacity. Half is carried by phonons that are faster than 2.5 km/s, and half by those that live longer than 4.9 ps. These medians follow whichever modes still carry the heat, so more scattering can raise them.", "By frequency, 30% of the heat is carried below 40 cm⁻¹, and from there, in steps of 20 cm⁻¹, the shares are 18, 15, 15, 11 and 7%, with 3% above 140. By branch, counted from the lowest at each wavevector, the first 6 carry 19, 19, 23, 4, 5 and 4%, and the other 57 together 26%.", "These are the 8 modes with the largest shares of the heat on this mesh of 325 wavevectors, each with its number of equivalent wavevectors, its frequency, speed and lifetime, and their joint share: branch 3 at q = (1/5, 0, 0), ×6, 36 cm⁻¹, 4.6 km/s, 19 ps, 9.0%; branch 2 at q = (1/5, 0, 1/13), ×12, 30 cm⁻¹, 2.8 km/s, 21 ps, 6.5%; branch 1 at q = (1/5, 0, 0), ×6, 22 cm⁻¹, 2.8 km/s, 26 ps, 4.6%; branch 3 at q = (1/5, 0, 1/13), ×12, 48 cm⁻¹, 4.5 km/s, 5.4 ps, 4.0%; branch 3 at q = (0, 0, 1/13), ×2, 32 cm⁻¹, 4.8 km/s, 19 ps, 3.0%; branch 1 at q = (1/5, 0, 1/13), ×12, 29 cm⁻¹, 2.8 km/s, 8.5 ps, 2.4%; branch 3 at q = (1/5, 1/5, 0), ×6, 61 cm⁻¹, 3.8 km/s, 8.1 ps, 2.0%; branch 1 at q = (1/5, 1/5, 1/13), ×12, 41 cm⁻¹, 2.6 km/s, 8.2 ps, 1.7%. The modes nearest Γ also stand for the longer waves that the mesh misses, so their shares, and those of the lowest frequencies, depend on the mesh.", "It would be 18% higher without four-phonon scattering, the same with one isotope of each element, and 1% lower by relaxation times, which treat every collision as resisting the flow. Tunnelling between modes gives 20% of it, or 0.48 W/(m K), which is left out of the shares of the heat above. Our own correction for the longest sound waves, which phono3py's mesh samples poorly, gives 11% of the conductivity. In grains of 100 nm, whose walls scatter every phonon, it is 1.99 W/(m K), or 84% as much. That includes 0.48 W/(m K) of tunnelling, which was calculated again with the walls' scattering added to the modes' widths. Of the heat in those grains, tunnelling aside, half is carried below 71 cm⁻¹ and nine tenths below 122, and the lowest three branches carry 53%. With tunnelling, the conductivity within such a grain is 1.70 W/(m K) along a, 1.70 along b and 2.57 along c. Tunnelling isn't calculated again for the mean values without four-phonon scattering and with one isotope of each element, but is held at 0.48 W/(m K).", "By the fitted force constants, the lowest optical mode at Γ is 73 cm⁻¹, moving the atoms mostly along c, with 97% of its kinetic energy on Sr (76% on Sr1 and 20% on Sr2); and the lowest mode of the waves that double the cell, at M, is 51 cm⁻¹, moving the atoms mostly perpendicular to c, with 93% of its kinetic energy on Sr (42% on Sr3 and 29% on Sr2). A mode can be low because its atoms are heavy, so these shares needn't show which atom is held most loosely.", "At 600 K its phonons are strongly damped. Heat then also shifts their frequencies, which is left out, and can change the value by a third or more. Hydrogen's zero-point motion is large, and its effect on the force constants is left out. In our test, r²SCAN gave LiH 1.5 times its measured conductivity, and NaH 3 times a pressed pellet's.", "A separate calculation of its harmonic spectrum, by frozen waves, found no imaginary mode at its own wavevectors."]}, "run_times": {"this_property": ["Drawing of randomly displaced supercells: 3 s on 4 vCPUs (AMD EPYC).", "r²SCAN single point, 10 runs (63 atoms, 4 k-points): 18 to 22 s each on 4 vCPUs (AMD EPYC), summing to 3.4 min.", "r²SCAN single point, 62 runs: from 8 s (105 atoms, 2 k-points) to 22 s (105 atoms, 2×2×2 k-mesh) on 16 vCPUs (AMD EPYC), summing to 12 min.", "r²SCAN DFPT permittivity and Born charges with their ground state (21 atoms, 54 k-points, further k-points of its own for the field's response): 14 s on 16 vCPUs (AMD EPYC).", "phono3py and FourPhonon, phonon Boltzmann transport with three-phonon scattering and randomly sampled four-phonon processes, after a fit of force constants to given forces (21 atoms, 325 three-phonon q-points): 3.6 min on 16 vCPUs (Intel Xeon).", "Together these used 4.3 vCPU-hours."]}}